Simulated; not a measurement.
{"formula": "MgGa2", "space_group": "P6_3/mmc", "property": "surface energy and work function", "of": {"face": "(1 0 -1 0)", "terminations": ["Mg, with Ga at 1.24 Å beneath it as cut", "Ga, with Ga at 1.24 Å beneath it as cut"]}, "method": {"name": "r²SCAN on a slab", "program": "dft", "known_error": "In our r²SCAN tests, work functions were 0.2 eV too low on average and up to 0.7 (37 faces of 16 crystals), and five elements' mean surface energies within 21% of measurement; compounds' are untested."}, "notes": ["The surface stress is rough: in our test on one face of a metal, it went from 0.8 to 1.9 N/m with the mesh and the thickness.", "The cut breaks 40.4 Mg–Ga (2.82 to 3.25 Å) and 6.7 Ga–Ga (2.58 Å) bonds per nm², for the two new faces together.", "The slab's two sides differ, so its energy and stress are their means, and any pair of numbers is in the order of the terminations.", "The slab is bare and stoichiometric. A learned potential (PET-OMat) chose its cut and starting positions, from which r²SCAN relaxed it, with its middle held. A reconstruction may have been missed, and no other thickness was tried."], "values": {"mean_surface_energy_J_per_m2": 0.92, "work_function_eV": [3.49, 4.5], "mean_tensile_surface_stress_averaged_over_directions_N_per_m": 0.7, "outer_atoms_move_out_from_slab_middle_A": [{"Mg": {"least": -0.4, "greatest": -0.04}}, {"Ga": -0.24}]}, "structure": {"cell": {"a": 4.283, "c": 6.937}, "sites": [["Mg", "2b", 0, 0, 0.25], ["Ga", "4f", "1/3", "2/3", 0.0533]], "relaxed_in": "r²SCAN", "starting_structure": "a measured one from the Crystallography Open Database", "slab": {"atoms": 24, "thickness_A": 14.8, "surface_cell": {"a": 4.28, "b": 6.94, "gamma": 90.0}}}, "ground_state": {"method": "r²SCAN", "program": "dft", "energy_above_hull_meV_per_atom": 0, "magnetic_order": "none"}, "notes_on_the_results": {"notes": ["Another cut of this face gives 0.86 J/m²."]}, "run_times": {"this_property": ["The learned potential PET-OMat, first guess at the structure, which DFT may not use (6 atoms): 10 s on 4 vCPUs (AMD EPYC).", "The learned potential PET-OMat, screening and relaxations of candidate slabs, 3 runs (at most 112 atoms): from 31 s (1 face) to 9.3 min (12 faces) on 16 vCPUs, summing to 11 min.", "r²SCAN relaxation in a fixed cell, 6 runs (cell with vacuum): from 10 s (12 atoms, 81 k-points, 4 steps) to 57 s (30 atoms, 36 k-points, 7 steps) on 16 vCPUs (AMD EPYC), summing to 3.6 min.", "r²SCAN single point, 6 runs: from 18 s (12 atoms, 1,040 k-points) to 56 s (24 atoms, 104 k-points, cell with vacuum) on 16 vCPUs (AMD EPYC), summing to 3.4 min.", "r²SCAN single point, 4 runs: from 16 s (6 atoms, 1,690 k-points) to 80 s (6 atoms, 2,028 k-points) on 4 vCPUs (AMD EPYC), summing to 3.0 min.", "Together these used 4.9 vCPU-hours.", "These runs were for 6 cuts of its faces together."]}}